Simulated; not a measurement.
{"formula": "Co2Ga3", "space_group": "P-3m1", "property": "surface energy and work function", "of": {"face": "(1 0 -1 0)", "terminations": ["Ga, with CoGa at 1.16 Å beneath it as cut", "CoGa, with CoGa at 1.16 Å beneath it as cut"]}, "method": {"name": "r²SCAN on a slab", "program": "dft", "known_error": "In our r²SCAN tests on four faces of Fe and Ni, work functions were 0.25 to 1.0 eV too low, and Fe's mean surface energy matched measurement; other magnets' are untested."}, "notes": ["Those differ slightly, which adds to the error of any difference between the runs, and can by itself fail a check.", "The surface stress is rough: in our test on one face of a metal, it went from 0.8 to 1.9 N/m with the mesh and the thickness.", "The moments are sizes, for each element's outermost atoms, however deep those lie. Each is within a sphere whose radius is about 0.4 of its atom's shortest bond, so a change in that bond at the face changes the value by that alone.", "The cut breaks 25.7 Co–Ga (2.40 to 2.56 Å), 20.6 Ga–Ga (2.66 to 2.91 Å) and 5.1 Co–Co (2.66 Å) bonds per nm², for the two new faces together.", "The slab's two sides differ, so its energy and stress are their means, and any pair of numbers is in the order of the terminations.", "The slab is bare and stoichiometric. A learned potential (PET-OMat) chose its cut and starting positions, from which r²SCAN relaxed it, with its middle held. A reconstruction may have been missed, and no other thickness was tried.", "The remaining notes are on the crystal's structure and ground state.", "r²SCAN puts the magnetic metals Cr, Fe and Co too low in energy beside many of their compounds, so one that has been made can seem unstable, most of all where that element is among its competing phases.", "r²SCAN can give a metal moments that are too large, or that the real one lacks, and can choose the wrong order."], "caution": "Some of these results are doubtful; see the notes after them.", "values": {"mean_surface_energy_J_per_m2": 1.45, "work_function_eV": [4.34, 4.46], "mean_tensile_surface_stress_averaged_over_directions_N_per_m": 0.9, "outer_atoms_move_out_from_slab_middle_A": [{"Ga": -0.04}, {"Co": -0.12, "Ga": -0.01}], "moment_within_spheres_of_topmost_atoms_μB": [{"Co": 0.23}, {"Co": 1.62}], "their_moment_within_spheres_in_the_crystal_μB": [{"Co": 0.71}, {"Co": 0.71}]}, "structure": {"cell": {"a": 4.003, "c": 4.856}, "sites": [["Co", "2d", "1/3", "2/3", 0.1361], ["Ga", "1a", 0, 0, 0], ["Ga", "2d", "1/3", "2/3", 0.6363]], "relaxed_in": "r²SCAN", "starting_structure": "a calculated one from the Alexandria database", "slab": {"atoms": 15, "thickness_A": 10.4, "surface_cell": {"a": 4.0, "b": 4.86, "gamma": 90.0}}}, "ground_state": {"method": "r²SCAN", "program": "dft", "energy_above_hull_meV_per_atom": 33, "magnetic_order": "ferromagnetic", "kind_of_order_is_decided_in_this_method": false}, "notes_on_the_results": {"notes": ["The slab was started in the crystal's magnetic order, and no other was tried, but the spins of some Co atoms near a face turned over.", "Another cut of this face gives 1.43 J/m².", "The remaining notes are on the crystal's structure and ground state.", "The magnetic order is undecided, since the lowest states are too close to rank with confidence."]}, "run_times": {"this_property": ["The learned potential PET-OMat, first guess at the structure, which DFT may not use (5 atoms): 10 s on 4 vCPUs (Intel Xeon).", "The learned potential PET-OMat, screening and relaxations of candidate slabs, 3 runs (at most 96 atoms): from 38 s (1 face) to 2.6 min (12 faces) on 16 vCPUs, summing to 3.9 min.", "r²SCAN relaxation in a fixed cell (20 atoms, 81 k-points, spin-polarised, cell with vacuum, 7 steps): 6 s on one H100 GPU.", "r²SCAN single point, 3 runs (spin-polarised): from 27 s (5 atoms, 14×14×14 k-mesh) to 5.7 min (20 atoms, 196 k-points, cell with vacuum) on 4 vCPUs (Intel Xeon), summing to 8.8 min.", "r²SCAN single point (5 atoms, 4,508 k-points, spin-polarised): 1.8 min on 16 vCPUs (Intel Xeon Platinum 8259CL).", "r²SCAN single point (10 atoms, 1,596 k-points, spin-polarised): 6 s on one H100 GPU.", "r²SCAN relaxation in a fixed cell, 2 runs (spin-polarised, cell with vacuum): 18 s (15 atoms, 81 k-points, 7 steps) and 2.7 min (30 atoms, 36 k-points, 6 steps) on 16 vCPUs (Intel Xeon).", "r²SCAN single point, 3 runs (spin-polarised, cell with vacuum): from 26 s (15 atoms, 196 k-points) to 2.5 min (30 atoms, 84 k-points) on 16 vCPUs (Intel Xeon), summing to 4.6 min.", "r²SCAN relaxation in a fixed cell (15 atoms, 72 k-points, spin-polarised, cell with vacuum, 4 steps): 16 min on 16 vCPUs (Intel Xeon).", "Together these used 8.3 vCPU-hours and 12 s of an H100.", "These runs were for 4 cuts of its faces together."]}}